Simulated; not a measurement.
{"defect": "a dangling bond on N, backed by two Si", "passivant": "S in place of the N", "place": "3.2 Å into the amorphous Si₂N₂O from interface 2, Si(001) under Si₂N₂O", "stack": "Si₂N₂O on Si(001)", "series": ["one dangling bond's passivants (at H172, a dangling bond on N, backed by two Si) in a stack of Si₂N₂O on Si(001), by the passivant", "S in place of the N on the dangling bonds in a stack of Si₂N₂O on Si(001)"], "model": "The clean cell has 244 atoms and is 11.5 × 11.5 Å in the plane. It repeats 18 Å of Si and 10 Å of amorphous Si₂N₂O, with no vacuum. In the plane the Si has r²SCAN's lattice constant (a = 5.444 Å). The film is one small, fully bonded network of about 2.9 g/cm³, which stands in for the glass. The channel's atoms with one, two and three bonds to O or N number 2, 6 and 1 at interface 1, and 2, 6 and 1 at interface 2. The cell is one of 48 networks that were annealed by switching bonds under a model of springs, with eight H atoms on chosen sorts of site. The learned potential PET-MAD relaxed the lowest, and r²SCAN chose among eight for a low energy, a clean gap, a small field in the channel and a usual density. The first choice broke bonds as it aged, and this is a later one. The cell was aged until 47 anneals and pushes with PET-MAD proposed nothing that r²SCAN put 0.01 eV lower. r²SCAN then relaxed its atoms and its period. A real interface has many local structures, and this is only one.", "method": "Plane-wave PAW DFT in our DFT code, with waves that fade out about a cutoff of 510 eV and end at 561, the one k-point (¼, ¼, ¼) and 0.01 eV of Gaussian smearing. The meta-GGA r²SCAN and the screened hybrid HSE06 each relaxed all the atoms, at a fixed lattice. The learned potential PET-MAD, which knows no charge, relaxed 11 starts of the bare defect and 14 with the passivant, and proposed their forms. Rough neutral single points, and then the relaxed states' orbitals, suggested which charges could be stable with the Fermi level between about -1.6 and 2.7 eV on HSE06's scale below. No charge past ±4 was tried, nor past ±2 in a cell that differs from the clean one only by an O atom or an added H. r²SCAN relaxed the likeliest forms, and any that were built by rule, with the charge +1, 0 or −1 when bare and 0 with the passivant. HSE06 relaxed the lowest of them, and further starts. Each charge's lowest state was then solved again with a free spin and a search for lower electronic states. A charge counts only if it stays at the defect, and its periodic images are removed by this study's own solution of Komsa and Pasquarello's model for layered dielectrics. The single points are only of the charges that HSE06 holds. So small a cell can't show a shallow level. A layer's band edges are calculated apart, in the same functional on a k-mesh, and lined up by the potential at its inner atoms. They are the bulk material's, and lack a thin layer's confinement, though a monolayer's are those of the lone sheet. A crystal's have r²SCAN's shift from spin–orbit coupling, which nothing else has, and a glass's lie in the tails of its bands. No energy has vibrations or temperature.", "known_errors": "Against 10 measured activation energies of H₂'s reaction with dangling bonds and of the H's loss, with zero-point terms, HSE06 was 0.35 eV off on average (16% of their size). That missed our marks, but beat predicting no change between like cases. The others' mean misses were: HISS 0.36 eV (17%), r²SCAN 0.39 eV (18%). At the Si and Ge of a channel, its barriers counted from H₂ in the gas were on average 0.33 eV too low (21%), and its energies to free an H atom 0.48 eV too high (18%). Some of the measured barriers count from H₂ dissolved in the oxide, which could move that first error by 0.1 eV (6%) either way. Those are all in Si, SiGe, SiC or SiO₂, and no other material's, passivant's or step's energy was checked. r²SCAN's anharmonic X–H stretches were on average 2.6% from 12 measured ones, some of them on free surfaces. That failed our check, as it did no better between like cases than predicting no change. Against 10 measured levels of dangling bonds at Si and SiC under SiO₂, HSE06 was 0.58 eV off on average (28% of the gap). That failed our check, as it did no better between like cases than predicting no change. On Si its +1/0 levels were on average 0.31 eV too low (28%), and its 0/−1 levels 0.13 eV too high (12%). On SiC those of a C adatom over a second-layer C, which may not be the measured centre, were 2.01 eV too high (62%). Against 46 measured levels of main-group defects in bulk crystals, placed in the middle of such stacks' channels, HSE06 gave a value for 43, and was 0.13 eV off on average (7% of the gap). That missed our marks, but beat predicting no change between like cases. Against 24 measured levels of transition metals placed likewise, HSE06 was 0.18 eV off on average (13% of the gap). That passed our check. Against 9 measured levels in insulators, which are less surely assigned, HSE06 gave a value for 7, and was 0.54 eV off on average (8% of the insulator's calculated gap), mostly too low. That missed our marks, but beat predicting no change between like cases. Against 36 measured valence offsets at insulators, HSE06 was 0.73 eV off on average (36% of their size), mostly too low. That missed our marks, but beat predicting no change between like cases. HSE06's isotropic hyperfine couplings were a median of 22% from 9 measured ones. That missed our marks, but beat predicting no change between like cases. A 4×4 k-mesh moved r²SCAN's formation energies of seven defects by up to 0.03 eV (about 1%) in a stack on Si that is 12 Å wide, and a Si vacancy's by 0.18 eV (about 5%) in one of 11 Å. The search for forms had one round unless the method says two, and it can miss a lower one, above all in a glass. After one round, a harder search put some charge over 0.1 eV lower in r²SCAN in 18 of 70 random defects, by 0.55 eV on average (19% of those formation energies) and up to 1.3. After two, a third round did so in 8 of 50 others, by 0.47 eV on average (23% of those formation energies) and up to 1.0. A state with fewer than two unpaired electrons had our DFT code's light search for lower electronic states, and its standard one lowered none of 180 such states. In 139 defects, VASP's r²SCAN levels on the same structures differed by 0.02 eV on average (0.8% of the first layer's HSE06 gap). In 73 cases drawn at random, a wider search from another seed found a passivated form over 0.1 eV lower in r²SCAN for 21, by up to 3.44 eV (74% of its binding energy). In 69 cases, VASP's r²SCAN binding energy on the same structures differed by 0.03 eV on average (0.5%).", "notes": ["Bare: The defect may have further levels in its own layer's wider gap, since a charge whose orbital lies in the bands of Si can't be kept on it here.", "Bare: At a level outside the gap of Si, one of the two charges would in time give its carrier to those bands. It stays at the defect here, since this thin cell's gap is wider or its own atoms hold it.", "With the passivant: No other charge was run, as no form had an orbital at the defect that could take one in that range. This cell can't show a shallow level.", "With the passivant: The defect may have further levels in its own layer's wider gap, since a charge whose orbital lies in the bands of Si can't be kept on it here."], "conventions": "Edges, levels and orbitals count from each functional's own valence edge of Si, where that layer comes nearest to the bare defect. A built-in field makes that edge vary with depth, which moves any energy that changes the charge. A binding energy is what it takes to remove the passivant, and a reaction energy is negative where passivation gives energy off. A solid element has its r²SCAN structure, a dense k-mesh, and no spin unless it's Cr, Mn, Fe, Co or Ni. An energy at an edge or at mid-gap has the Fermi level there in Si, and each defect in its lowest held charge. Atoms keep their numbers in the clean stack, added ones follow those, and z runs across the layers. Each near atom is at its periodic image nearest the defect, so a bond may cross the cell's edge. An IAO charge is an atom's charge in our DFT code's intrinsic atomic orbitals.", "band_edges_eV": {"HSE06": {"Si": {"valence": 0.0, "conduction": 1.13}, "amorphous Si₂N₂O": {"valence": -1.67, "conduction": 3.34}}, "HISS": {"Si": {"valence": 0.0, "conduction": 1.41}, "amorphous Si₂N₂O": {"valence": -1.96, "conduction": 3.92}}, "TASK": {"Si": {"valence": 0.0, "conduction": 1.0}, "amorphous Si₂N₂O": {"valence": -1.55, "conduction": 3.75}}, "r²SCAN": {"Si": {"valence": 0.0, "conduction": 0.76}, "amorphous Si₂N₂O": {"valence": -1.31, "conduction": 2.76}}, "G₀W₀ from HSE06, in the bulk crystal, on HSE06's scale, with no like correction to the defect's levels": {"known_error": "G₀W₀'s edges aren't shown to be better than the hybrids'. It has no vertex terms or vibrations, its gap of Si is 1.41 eV, or 26% over the 1.12 measured at room temperature, and a start from r²SCAN made seven crystals' gaps 6 to 15% narrower.", "Si": {"valence": -0.55, "conduction": 0.86}}}, "reaction_energy_at_mid-gap_eV": {"exchanging atoms with orthorhombic S₈ and N₂ molecules": {"HSE06": -1.02, "HISS": -1.14, "r²SCAN": -0.77}}, "effect on the gap of Si": {"bare, it has the charge −1 across the gap, as a fixed charge or an ionised acceptor; with the passivant, it is neutral across the gap": ["HSE06", "r²SCAN"], "bare, it has a deep level in the gap; with the passivant, it is neutral across the gap": ["HISS"]}, "lowest_held_charges_as_the_Fermi_level_rises_through_that_gap": {"bare": {"HSE06": ["−1"], "HISS": ["0", "−1"], "TASK": ["−1"], "r²SCAN": ["−1"]}, "passivated": {"HSE06": ["0"], "HISS": ["0"], "r²SCAN": ["0"]}}, "charge_transition_levels_eV": {"bare": {"+1/0": {"HSE06": -1.02, "HISS": -0.98, "TASK": -1.84}, "0/−1": {"HSE06": -0.11, "HISS": 0.16, "TASK": -0.58}}, "passivated": "No deep level was found."}, "agreement_of_the_functionals": {"all_give_the_reaction_with_the_elements_one_sign": true, "all_give_one_effect_on_the_gap": false}, "bare_at_mid-gap_in_HSE06": [{"charge": "−1", "net_spin_moment_mu_B": 0, "atoms": [{"atom": "N171", "bonds_angstrom": {"Si219": 1.633, "Si187": 1.639}, "bond_angles_degrees": [115.8], "iao_charge": -1.19, "iao_charge_in_the_clean_stack": -1.05}], "largest_move_of_a_host_atom_angstrom": {"within 5 Å": 0.29, "beyond": 0.04}, "localised_orbitals": [{"eV": -0.72, "spin": "both", "filling": 1.0, "share_on_the_near_atoms": 0.55, "largest_shares": {"N171": 0.31, "N167": 0.11}}, {"eV": -0.53, "spin": "both", "filling": 1.0, "share_on_the_near_atoms": 0.53, "largest_shares": {"N171": 0.34}}], "included_correction_for_periodic_images_eV": 0.13}], "passivated_in_HSE06": [{"charge": "0", "net_spin_moment_mu_B": 0, "atoms": [{"atom": "S245", "bonds_angstrom": {"Si219": 2.091, "Si187": 2.11}, "bond_angles_degrees": [96.7], "iao_charge": -0.43}], "new_bonds_angstrom": {"Si187–S245": 2.11, "Si219–S245": 2.09}, "largest_move_of_a_host_atom_angstrom": {"within 5 Å": 0.23, "beyond": 0.1}, "included_correction_for_periodic_images_eV": 0.0, "near_atoms_angstrom": {"S245": [0.0, 0.0, 0.0], "Si219": [-0.39, 1.0, -1.79], "Si187": [-0.08, 1.7, 1.25], "H170": [1.23, -2.0, -1.34], "O233": [-0.11, 0.96, 2.7], "O232": [-2.26, -1.56, 0.94], "N122": [0.51, 0.29, -3.02], "O228": [-1.92, 0.89, -2.24], "N167": [-0.35, 2.69, -1.52], "N127": [3.06, 0.71, -0.01], "N147": [1.37, 2.65, 1.24], "N164": [-1.39, 2.74, 1.05], "O226": [2.62, -1.68, 1.22], "H168": [0.54, 3.16, -1.42], "Si200": [2.76, 1.66, 1.46], "N169": [1.64, -2.39, -2.19], "Si175": [-3.39, -1.53, -0.26]}}], "run_times": ["r²SCAN relaxation in our DFT code, 6 runs (243 to 244 atoms): 43 to 461 s each on 16 vCPUs (AMD EPYC, Intel Xeon).", "search of the defect's forms with the learned potential PET-MAD, 3 runs (243 atoms): 161 to 262 s each on 16 vCPUs (AMD EPYC, Intel Xeon).", "r²SCAN single point with a search for lower states in our DFT code, 3 runs (243 to 244 atoms): 87 to 151 s each on 16 vCPUs (AMD EPYC, Intel Xeon).", "r²SCAN rough single points on the proposed forms in our DFT code, 5 runs (243 atoms): 70 to 155 s each on 16 vCPUs (AMD EPYC 9755, Intel Xeon, Intel Xeon 6975P-C).", "HSE06 relaxation in our DFT code, 4 runs (243 to 244 atoms): 200 to 1,348 s each on 16 vCPUs (AMD EPYC, Intel Xeon).", "HSE06 single point with a search for lower states in our DFT code (244 atoms): 364 s on 32 vCPUs (AMD EPYC).", "HSE06 single point with a search for lower states in our DFT code, 4 runs (243 atoms): 29 to 52 s each on one H100.", "HISS single point with a search for lower states in our DFT code, 4 runs (243 atoms): 45 to 86 s each on one H100.", "HISS single point with a search for lower states in our DFT code (244 atoms): 365 s on 32 vCPUs (AMD EPYC).", "TASK single point with a search for lower states in our DFT code, 3 runs (243 atoms): 11 to 31 s each on one H100.", "TASK single point with a search for lower states in our DFT code (244 atoms): 93 s on 16 vCPUs (AMD EPYC).", "r²SCAN relaxation in our DFT code, 7 runs (243 atoms): 11 to 13 s each on one H100.", "r²SCAN single point with a search for lower states in our DFT code (243 atoms): 13 s on one H100.", "HSE06 relaxation in our DFT code (243 atoms): 21 s on one H100.", "relaxations with a learned potential, and not DFT, 2 runs (243 atoms): 10 to 11 s each on one shared H100."]}